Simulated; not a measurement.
{"formula": "Sr2NF", "space_group": "Fd-3m", "property": "electronic permittivity and Born charges", "method": {"name": "HSE06 perturbation theory, with the ions held, on the structure from r²SCAN", "program": "dft", "known_error": "In our tests of HSE06 on 19 crystals without moments, the electronic permittivity was typically 2% from the measured one, and at worst 35% too low."}, "notes": ["The indices and the reflectance, at normal incidence, hold well below the gap and above the vibrations, and the polarisability is by Clausius and Mossotti's relation.", "Tensors have x along a and y in the plane of a and b, and a Born tensor is that of the atom at its site's listed position, with a row for each direction of the field.", "The structure's stability wasn't tested in HSE06.", "The remaining notes are on the crystal's structure and ground state.", "The gap in r²SCAN is typically 20 to 30% too narrow, by our tests."], "values": {"electronic_permittivity": 3.97, "refractive_index": 1.99, "principal_refractive_indices": [1.992, 1.992, 1.992], "birefringence": 0.0, "reflectance_below_the_gap": 0.11, "electronic_polarisability_Å3_per_formula_unit": 8.95, "electronic_permittivity_tensor": [[3.97, 0, 0], [0, 3.97, 0], [0, 0, 3.97]], "born_charges_e": [{"site": "Sr", "mean": 2.25, "tensor": [[2.25, -0.12, -0.12], [-0.12, 2.25, -0.12], [-0.12, -0.12, 2.25]]}, {"site": "N", "mean": -2.9, "tensor": [[-2.9, -0.49, -0.49], [-0.49, -2.9, -0.49], [-0.49, -0.49, -2.9]]}, {"site": "F", "mean": -1.61, "tensor": [[-1.61, 0.17, 0.17], [0.17, -1.61, 0.17], [0.17, 0.17, -1.61]]}]}, "structure": {"origin_choice": 2, "cell": {"a": 10.644}, "sites": [["Sr", "32e", 0.2411, 0.2411, 0.2411], ["N", "16c", 0, 0, 0], ["F", "16d", 0.5, 0.5, 0.5]], "relaxed_in": "r²SCAN", "starting_structure": "a calculated one from the Open Quantum Materials Database"}, "ground_state": {"method": "r²SCAN", "program": "dft", "energy_above_hull_meV_per_atom": 0, "magnetic_order": "none"}, "run_times": {"this_property": ["HSE06 single point (16 atoms, 16 k-points): 8 s on 16 vCPUs (AMD EPYC).", "HSE06 DFPT permittivity and Born charges with their ground state (16 atoms, 16 k-points, 32-point k-mesh for the field's response in a reduced basis, 2×2×2 k-mesh for the exact exchange in that response): 13 min on 16 vCPUs (AMD EPYC).", "Together these used 3.5 vCPU-hours."]}}